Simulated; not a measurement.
{"formula": "Hf2SnC", "space_group": "P6_3/mmc", "property": "phonon-limited electrical resistivity", "method": {"name": "Harmonic phonons and their coupling to the electrons by linear response in r²SCAN, without spin–orbit coupling, and then the Boltzmann equation, whose result our own script scales to the converged plasma energy", "program": "dft", "known_error": "In our tests it gave 0.35 to 1.6 times the measured resistivities of 37 compounds, and typically 0.85 times."}, "notes": ["The mesh of phonons stands for a supercell 13 Å wide. The electrons' smearing of 0.4 eV, with which the phonons were calculated, can hide a weak charge-density wave. For the sums over the Fermi surface, the phonons and their coupling were interpolated onto a much denser mesh.", "The resistivity that is given without an axis is the inverse of the conductivity's mean over directions, the mean free path is a mean too, and the plasma energy a root mean square.", "In our tests on 20 superconductors, λ in r²SCAN was typically 1.5 times the value inferred from experiment."], "caution": "Some of these results are doubtful; see the notes after them.", "structure": {"cell": {"a": 3.329, "c": 14.432}, "sites": [["Hf", "4f", "1/3", "2/3", 0.585], ["Sn", "2c", "1/3", "2/3", 0.25], ["C", "2a", 0, 0, 0]], "relaxed_in": "r²SCAN", "starting_structure": "a calculated one from the Materials Project"}, "values": {"resistivity_300K_microohm_cm": 15, "resistivity_by_axis_300K_microohm_cm": {"a": 13, "c": 27}, "resistivity_rise_300K_percent_per_K": 0.38, "resistivity_77K_microohm_cm": 2.5, "resistivity_of_8nm_wire_along_best_of_three_axes_300K_microohm_cm": 24, "current_weighted_mean_free_path_300K_nm": 9.6, "drude_lifetime_300K_fs": 11, "electronic_thermal_conductivity_by_wiedemann_franz_300K_W_per_m_K": 47, "plasma_energy_eV": 5.3, "plasma_energy_by_axis_eV": {"a": 5.9, "c": 3.9}, "root_mean_square_fermi_speed_1e6_m_per_s": 0.69, "states_of_both_spins_at_fermi_level_per_eV_per_atom": 0.39, "electron_phonon_coupling_lambda": 0.41, "transport_electron_phonon_coupling": 0.42, "phonon_energy_below_which_half_of_the_transport_coupling_lies_meV": 16, "phonon_energy_below_which_half_of_the_resistivity_at_77K_lies_meV": 13}, "ground_state": {"method": "r²SCAN", "program": "dft", "energy_above_hull_meV_per_atom": 0, "magnetic_order": "none"}, "notes_on_the_results": {"notes": ["In μΩ cm, the resistivity is 1207 times the transport coupling, λ_tr, over the square of the plasma energy in eV, times 0.92 for how fully 300 K excites the phonons, and times 0.93 for the rest: the current favours the states that scatter least, and the bands change within kT of the Fermi level. The rise with temperature and the value at 77 K are by Ziman's formula, which at 77 K lay 10 to 80% above the full Boltzmann equation in our tests.", "The wire is a square one along a, the best of three directions at right angles, whose walls scatter every electron diffusely. Wires in other directions may differ: in our two tests on cubic metals, they gave up to 7% more in NiAl, and about twice as much in ReO₃.", "The mean free path isn't scaled to the converged plasma energy, and its convergence with the mesh for the Fermi surface wasn't checked. With an eighth of the points on the mesh for the Fermi surface, the resistivity comes out 2% lower, and changes by up to 3% along single directions, and the wire's differs by 1%. The full mesh's density of states is within 3% of the converged one. The phonons' own mesh wasn't refined. At q = (0, 0, 0.5) and q = (0.5, 0, 0.5) in the reciprocal axes of the cell that is given, where a distortion would double the primitive cell, the phonons are merely interpolated, so an instability there could be missed."]}, "run_times": {"this_property": ["r²SCAN single point, 2 runs (8 atoms): 6 s (98 k-points) and 17 s (900 k-points) on 4 vCPUs.", "r²SCAN relaxation, 2 runs (8 atoms): 17 s (363 k-points, 6 steps) and 27 s (900 k-points, 5 steps) on 4 vCPUs.", "r²SCAN DFPT electron–phonon coupling with its ground state, Boltzmann resistivity and Eliashberg equations (8 atoms, 128 k-points, 16-point q-mesh, 3,456-point fine k- and q-mesh): 64 min on 60 vCPUs (Intel Xeon).", "Together these used 64 vCPU-hours."]}}